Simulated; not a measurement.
{"formula": "Y2AsS", "space_group": "R-3m", "property": "relaxed structure and formation energy", "method": {"name": "r²SCAN", "program": "dft", "known_error": "On compounds other than oxides and halides in our tests, it missed measured formation enthalpies by 0.06 eV per atom and volumes by 1.6% on average. Its competing phases and elements may have used one too. Put on one zero, their energies agreed within 0.13 meV per atom in nine of ten, but about one magnetic run in fifty ended in another state."}, "notes": ["A learned potential took the relaxation's first steps, and DFT finished it. No distortion of lower symmetry was looked for, except any that an order of spins or orbitals brings, so the crystal may be unstable against one.", "The hull is built from a list of measured and predicted phases of these elements, in the same method. Most of those were relaxed by a learned potential and then loosely by DFT, which in a few left the potential's cell as it was.", "In our tests the cohesive energies of 22 transition metals missed by 0.4 eV per atom on average, and a compound carries its elements' errors in proportion.", "The states at the Fermi level are averaged over about 0.1 eV.", "The formation energy is relative to hcp Y (ferromagnetic in r²SCAN, unlike the real metal; the moments lower that metal by about 40 meV per Y atom), black As (not its usual form) and orthorhombic S₈.", "Our list of phases has no other structure of this formula, so none was compared.", "The relaxed crystal is itself among the listed phases, one from the Materials Project."], "structure": {"cell": {"a": 4.027, "c": 19.596}, "sites": [["Y", "6c", 0, 0, 0.2499], ["As", "3a", 0, 0, 0], ["S", "3b", 0, 0, 0.5]], "relaxed_in": "r²SCAN", "before_relaxation": {"source": "a calculated one from the Materials Project", "space_group": "R-3m", "cell": {"a": 4.029, "c": 19.57}, "sites": [["Y", "6c", 0, 0, 0.2497], ["As", "3a", 0, 0, 0], ["S", "3b", 0, 0, 0.5]]}}, "values": {"formation_energy_eV_per_atom": -2.073, "energy_above_hull_meV_per_atom": 2, "cohesive_energy_eV_per_atom": 5.59, "band_gap_eV": 0.0, "states_at_fermi_level_per_eV_per_atom": 0.3, "unenhanced_sommerfeld_coefficient_mJ_per_K2_per_mol_of_atoms": 0.72, "density_g_per_cm3": 5.16, "volume_Å3_per_atom": 22.93, "magnetic_order": "none", "dimensions_of_bonding": 3, "is_polar": false, "nearest_neighbours_Å": {"Y–As": 2.84, "Y–S": 2.84}, "neighbours": {"Y": "3 S at 2.84 Å and 3 As at 2.84 Å [YS₃As₃ octahedron]", "As": "6 Y at 2.84 Å", "S": "6 Y at 2.84 Å"}, "lowest_mixture_of_other_formulas": [{"formula": "Y3As2S", "space_group": "Immm", "share_of_atoms": 0.5, "formation_energy_eV_per_atom": -2.009, "structure_is_from": "Alexandria"}, {"formula": "Y3AsS2", "space_group": "Immm", "share_of_atoms": 0.5, "formation_energy_eV_per_atom": -2.14, "structure_is_from": "Alexandria"}], "energy_above_that_mixture_meV_per_atom": 2}, "notes_on_the_results": {"notes": ["Through its 3 As and 3 S, Y shares edges with 12 Y, and corners with 6 Y (Y–S/As–Y 180°).", "No lower state came from starting with parallel spins."]}, "run_times": {"relaxation_and_ground_state": ["r²SCAN single point, 4 runs (4 atoms): from 6 s to 10 s (both of those: 392 k-points, spin-polarised, light settings) on 4 vCPUs (AMD EPYC), summing to 31 s.", "r²SCAN relaxation (4 atoms, 500 k-points, 5 steps): 10 s on 4 vCPUs (AMD EPYC).", "r²SCAN relaxation (4 atoms, 2,704 k-points, 4 steps): 11 s on 16 vCPUs (AMD EPYC).", "r²SCAN single point with band energies (4 atoms, 500 k-points, bands at 213 k-points): 12 s on 4 vCPUs (AMD EPYC).", "Together these used 6.5 vCPU-minutes."]}}